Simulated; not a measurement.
{"formula": "Ba3SrTa2O9", "space_group": "P6_3/m", "property": "infrared spectrum", "method": {"name": "r²SCAN, from the harmonic vibrations at Γ and the Born charges", "program": "dft", "known_error": "In our tests of r²SCAN on 200 measured infrared and Raman lines of 41 crystals, half of the frequencies were within 1.6% and nine in ten within 7%, soft ones worst, but no intensity was compared with a measurement."}, "notes": ["By symmetry, the optical modes are 7Ag + 6E1g + 8E2g, seen in Raman spectra alone; 7Au + 8E1u, seen in infrared spectra alone; and 7Bg + 8Bu + 7E2u, seen in neither.", "Only a few kinds of bond are examined in naming a mode's motion, so it may also stretch others.", "The lines are at their harmonic, transverse frequencies. Stability away from Γ wasn't calculated. Intensities are areas, averaged over directions and for a mole of the formula as it's written. A relative one has the largest as 100, and is null where symmetry forbids the line. Brackets give the direction of the field that is absorbed. Only the main shares of the kinetic energy are given.", "The values leave out spin–orbit coupling.", "The remaining notes are on the crystal's structure and ground state.", "In a wide-gap oxide of Ti, V, Nb, Ta, Mo or W, the gap in r²SCAN is typically 0 to 15% below the measured edge of absorption, by our tests."], "structure": {"cell": {"a": 6.084, "c": 15.465}, "sites": [["Ba", "2a", 0, 0, 0.25], ["Ba", "4f", "1/3", "2/3", 0.1194], ["Sr", "2b", 0, 0, 0], ["Ta", "4f", "1/3", "2/3", 0.6544], ["O", "6h", 0.4758, 0.0452, 0.25], ["O", "12i", 0.1147, 0.3551, 0.5986]], "relaxed_in": "r²SCAN", "starting_structure": "a measured one from the Crystallography Open Database"}, "values": {"infrared_active_lines": 15, "strongest_line_cm-1": 647, "its_intensity_km_per_mol": 3824, "total_intensity_km_per_mol": 12104, "highest_polar_longitudinal_frequency_cm-1": 799, "lines": [{"frequency_cm-1": 29, "symmetry": "E1g", "relative_intensity": null, "raman_active": true, "kinetic_energy": "O 50%, Ba 27%, Ta 23%", "motion": "turns Ta₂O₉ groups"}, {"frequency_cm-1": 38, "symmetry": "Bg", "relative_intensity": null, "raman_active": false, "kinetic_energy": "Ba 90%"}, {"frequency_cm-1": 41, "symmetry": "E2u", "relative_intensity": null, "raman_active": false, "kinetic_energy": "Ta 34%, Ba 31%, O 24%", "motion": "turns Ta₂O₉ groups"}, {"frequency_cm-1": 42, "symmetry": "E2g", "relative_intensity": null, "raman_active": true, "kinetic_energy": "Ba 47%, Ta 34%, O 19%"}, {"frequency_cm-1": 56, "symmetry": "Au (∥ c)", "relative_intensity": 4, "raman_active": false, "kinetic_energy": "Ba 66%, Ta 23%"}, {"frequency_cm-1": 79, "symmetry": "Ag", "relative_intensity": null, "raman_active": true, "kinetic_energy": "Ba 98%"}, {"frequency_cm-1": 81, "symmetry": "Au (∥ c)", "relative_intensity": 0, "raman_active": false, "kinetic_energy": "Ba 86%"}, {"frequency_cm-1": 86, "symmetry": "Bg", "relative_intensity": null, "raman_active": false, "kinetic_energy": "Ba 99%"}, {"frequency_cm-1": 91, "symmetry": "Bu", "relative_intensity": null, "raman_active": false, "kinetic_energy": "Ba 98%"}, {"frequency_cm-1": 93, "symmetry": "Bg", "relative_intensity": null, "raman_active": false, "kinetic_energy": "Ta 79%", "motion": "shifts Ta₂O₉ groups"}, {"frequency_cm-1": 97, "symmetry": "E1u (⊥ c)", "relative_intensity": 9, "raman_active": false, "kinetic_energy": "Ba 79%"}, {"frequency_cm-1": 97, "symmetry": "E2g", "relative_intensity": null, "raman_active": true, "kinetic_energy": "Ba 76%, O 19%"}, {"frequency_cm-1": 114, "symmetry": "E2u", "relative_intensity": null, "raman_active": false, "kinetic_energy": "O 68%, Ba 19%"}, {"frequency_cm-1": 120, "symmetry": "E1u (⊥ c)", "relative_intensity": 22, "raman_active": false, "kinetic_energy": "Ba 59%, O 29%"}, {"frequency_cm-1": 121, "symmetry": "E1g", "relative_intensity": null, "raman_active": true, "kinetic_energy": "Ba 64%, O 35%"}, {"frequency_cm-1": 126, "symmetry": "E2g", "relative_intensity": null, "raman_active": true, "kinetic_energy": "Ba 69%, O 21%"}, {"frequency_cm-1": 128, "symmetry": "E2u", "relative_intensity": null, "raman_active": false, "kinetic_energy": "Ba 50%, Ta 27%, Sr 19%"}, {"frequency_cm-1": 149, "symmetry": "E1u (⊥ c)", "relative_intensity": 0, "raman_active": false, "kinetic_energy": "O 44%, Sr 38%, Ba 17%"}, {"frequency_cm-1": 150, "symmetry": "E1g", "relative_intensity": null, "raman_active": true, "kinetic_energy": "Ta 69%, O 22%"}, {"frequency_cm-1": 151, "symmetry": "Bu", "relative_intensity": null, "raman_active": false, "kinetic_energy": "Sr 47%, O 42%"}, {"frequency_cm-1": 164, "symmetry": "E2g", "relative_intensity": null, "raman_active": true, "kinetic_energy": "O 75%, Ta 17%", "motion": "bends Ta₂O₉ groups"}, {"frequency_cm-1": 167, "symmetry": "Ag", "relative_intensity": null, "raman_active": true, "kinetic_energy": "O 96%", "motion": "turns Ta₂O₉ groups"}, {"frequency_cm-1": 168, "symmetry": "Bu", "relative_intensity": null, "raman_active": false, "kinetic_energy": "O 69%, Ta 18%", "motion": "turns Ta₂O₉ groups"}, {"frequency_cm-1": 178, "symmetry": "E1u (⊥ c)", "relative_intensity": 14, "raman_active": false, "kinetic_energy": "Sr 46%, O 41%"}, {"frequency_cm-1": 179, "symmetry": "Au (∥ c)", "relative_intensity": 6, "raman_active": false, "kinetic_energy": "Sr 59%, O 35%"}, {"frequency_cm-1": 186, "symmetry": "E2u", "relative_intensity": null, "raman_active": false, "kinetic_energy": "Sr 57%, Ta 30%"}, {"frequency_cm-1": 211, "symmetry": "Ag", "relative_intensity": null, "raman_active": true, "kinetic_energy": "Ta 77%, O 23%", "motion": "bends Ta₂O₉ groups"}, {"frequency_cm-1": 224, "symmetry": "Bg", "relative_intensity": null, "raman_active": false, "kinetic_energy": "O 97%", "motion": "bends Ta₂O₉ groups"}, {"frequency_cm-1": 224, "symmetry": "Au (∥ c)", "relative_intensity": 0, "raman_active": false, "kinetic_energy": "O 62%, Sr 27%", "motion": "bends Ta₂O₉ groups"}, {"frequency_cm-1": 235, "symmetry": "Bu", "relative_intensity": null, "raman_active": false, "kinetic_energy": "Ta 51%, Sr 32%, O 16%", "motion": "bends Ta₂O₉ groups"}, {"frequency_cm-1": 264, "symmetry": "Bu", "relative_intensity": null, "raman_active": false, "kinetic_energy": "O 90%", "motion": "bends Ta₂O₉ groups"}, {"frequency_cm-1": 266, "symmetry": "Ag", "relative_intensity": null, "raman_active": true, "kinetic_energy": "O 97%", "motion": "bends Ta₂O₉ groups"}, {"frequency_cm-1": 288, "symmetry": "Au (∥ c)", "relative_intensity": 32, "raman_active": false, "kinetic_energy": "O 83%, Ta 16%", "motion": "bends Ta₂O₉ groups"}, {"frequency_cm-1": 299, "symmetry": "E2u", "relative_intensity": null, "raman_active": false, "kinetic_energy": "O 98%", "motion": "bends Ta₂O₉ groups"}, {"frequency_cm-1": 308, "symmetry": "E1u (⊥ c)", "relative_intensity": 38, "raman_active": false, "kinetic_energy": "O 85%", "motion": "bends Ta₂O₉ groups"}, {"frequency_cm-1": 309, "symmetry": "E2g", "relative_intensity": null, "raman_active": true, "kinetic_energy": "O 79%, Ta 20%", "motion": "stretches Ta–O"}, {"frequency_cm-1": 315, "symmetry": "E1u (⊥ c)", "relative_intensity": 39, "raman_active": false, "kinetic_energy": "O 83%", "motion": "bends Ta₂O₉ groups"}, {"frequency_cm-1": 317, "symmetry": "E1g", "relative_intensity": null, "raman_active": true, "kinetic_energy": "O 99%", "motion": "bends Ta₂O₉ groups"}, {"frequency_cm-1": 324, "symmetry": "E2g", "relative_intensity": null, "raman_active": true, "kinetic_energy": "O 93%", "motion": "bends Ta₂O₉ groups"}, {"frequency_cm-1": 347, "symmetry": "Bg", "relative_intensity": null, "raman_active": false, "kinetic_energy": "O 94%", "motion": "bends Ta₂O₉ groups"}, {"frequency_cm-1": 355, "symmetry": "Ag", "relative_intensity": null, "raman_active": true, "kinetic_energy": "O 88%", "motion": "bends Ta₂O₉ groups"}, {"frequency_cm-1": 364, "symmetry": "Bu", "relative_intensity": null, "raman_active": false, "kinetic_energy": "O 89%", "motion": "bends Ta₂O₉ groups"}, {"frequency_cm-1": 434, "symmetry": "E1u (⊥ c)", "relative_intensity": 4, "raman_active": false, "kinetic_energy": "O 100%", "motion": "bends Ta₂O₉ groups"}, {"frequency_cm-1": 435, "symmetry": "E2g", "relative_intensity": null, "raman_active": true, "kinetic_energy": "O 100%", "motion": "bends Ta₂O₉ groups"}, {"frequency_cm-1": 443, "symmetry": "E1g", "relative_intensity": null, "raman_active": true, "kinetic_energy": "O 99%", "motion": "stretches Ta–O antisymmetrically"}, {"frequency_cm-1": 443, "symmetry": "E2u", "relative_intensity": null, "raman_active": false, "kinetic_energy": "O 99%", "motion": "stretches Ta–O antisymmetrically"}, {"frequency_cm-1": 493, "symmetry": "Au (∥ c)", "relative_intensity": 35, "raman_active": false, "kinetic_energy": "O 93%", "motion": "stretches Ta–O"}, {"frequency_cm-1": 540, "symmetry": "Ag", "relative_intensity": null, "raman_active": true, "kinetic_energy": "O 98%", "motion": "stretches Ta–O symmetrically"}, {"frequency_cm-1": 540, "symmetry": "Bu", "relative_intensity": null, "raman_active": false, "kinetic_energy": "O 97%", "motion": "stretches Ta–O symmetrically"}, {"frequency_cm-1": 587, "symmetry": "Bg", "relative_intensity": null, "raman_active": false, "kinetic_energy": "O 91%", "motion": "stretches Ta–O"}, {"frequency_cm-1": 647, "symmetry": "E1u (⊥ c)", "relative_intensity": 100, "raman_active": false, "kinetic_energy": "O 93%", "motion": "stretches Ta–O antisymmetrically"}, {"frequency_cm-1": 647, "symmetry": "E2u", "relative_intensity": null, "raman_active": false, "kinetic_energy": "O 94%", "motion": "stretches Ta–O antisymmetrically"}, {"frequency_cm-1": 653, "symmetry": "E2g", "relative_intensity": null, "raman_active": true, "kinetic_energy": "O 94%", "motion": "stretches Ta–O antisymmetrically"}, {"frequency_cm-1": 653, "symmetry": "E1g", "relative_intensity": null, "raman_active": true, "kinetic_energy": "O 94%", "motion": "stretches Ta–O antisymmetrically"}, {"frequency_cm-1": 771, "symmetry": "Au (∥ c)", "relative_intensity": 12, "raman_active": false, "kinetic_energy": "O 99%", "motion": "stretches Ta–O symmetrically"}, {"frequency_cm-1": 807, "symmetry": "Bg", "relative_intensity": null, "raman_active": false, "kinetic_energy": "O 98%", "motion": "stretches Ta–O symmetrically"}, {"frequency_cm-1": 809, "symmetry": "Bu", "relative_intensity": null, "raman_active": false, "kinetic_energy": "O 97%", "motion": "stretches Ta–O symmetrically"}, {"frequency_cm-1": 817, "symmetry": "Ag", "relative_intensity": null, "raman_active": true, "kinetic_energy": "O 98%", "motion": "stretches Ta–O symmetrically"}]}, "ground_state": {"method": "r²SCAN", "program": "dft", "energy_above_hull_meV_per_atom": 0, "magnetic_order": "none"}, "notes_on_the_results": {"notes": ["The Born charges, as means over directions and each element's atoms, are 2.73 for Ba, 3.00 for Sr, 5.03 for Ta and −2.36 for O. A line's dipole needn't follow from the mean Born charges, since their principal values run from 1.90 to 3.02 for Ba and from −3.78 to −1.46 for O."]}, "run_times": {"this_property": ["r²SCAN DFPT Γ-point phonons, permittivity and Born charges with their ground state (30 atoms, 32 k-points, further k-points of its own for the field's response): 82 s on 16 vCPUs (AMD EPYC)."]}}